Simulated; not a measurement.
{"formula": "CaSe", "space_group": "Fm-3m", "property": "point defect", "of": {"defect": "interstitial Se"}, "method": {"name": "r²SCAN+rVV10 supercell at one k-point, searched from several starting structures in PBEsol, corrected for its size, and set against HSE06's band edges", "program": "VASP 6.6.1, with our DFT code for the band edges and the permittivity, and pydefect 0.10.1 for the correction"}, "notes": ["Charges from +2 to −2 were calculated, in a supercell of 54 atoms whose images lie 12.5 Å apart. There, at one mean-value k-point, away from Γ, VASP relaxed 13 defect structures with PBEsol, and then, with r²SCAN+rVV10, the best at each charge that the defect held. A relaxation stops, often at its first step in the second functional, once it is predicted to gain under 4 meV more in the first or 8 meV in the second, and that gain is counted. One that runs out of steps may have up to 50 meV left. The size correction (after Kumagai and Oba) uses a static permittivity of 10.8.", "Each charge's spin was chosen at a k-point that splits degenerate levels, and in PBEsol unless another came close there, so a higher one may be the true one. Only the nearest neighbours are listed, so longer bonds may be left out. HSE06 often makes so wide a gap too narrow, by a few tenths of an eV or, in the widest, by over 2 eV, so levels may lie further from one edge or both than is given, and one just inside the true gap may be missed. The edges' error also passes into the formation energies of charged states, and of those with a shallow or localised carrier.", "The remaining notes are on the crystal's structure and ground state.", "The gap in r²SCAN+rVV10 is typically 20 to 30% too narrow, by our tests."], "values": {"host_band_gap_eV": 2.97, "stable_charges": [1, 0], "transition_levels": [{"charges": "+1/0", "above_valence_band_eV": 0.31, "below_conduction_band_eV": 2.65}], "formation_energy_with_fermi_level_at_valence_band_top_eV": {"+2": 2.05, "+1": 1.9, "0": 2.21, "-1": 5.67, "-2": 8.55}, "formation_energy_with_fermi_level_in_mid_gap_eV": 2.21, "growth_for_these_energies": {"favours_the_defect": "most", "chemical_potentials_from_elements_at_0_K_eV": {"Se": 0.0}, "in_equilibrium_with": ["elemental Se"]}, "opposite_growth": {"chemical_potentials_from_elements_at_0_K_eV": {"Se": -4.67}, "in_equilibrium_with": ["elemental Ca"], "adds_to_formation_energy_eV": 4.67}, "unpaired_electrons": {"+1": 1, "0": 0}, "capture_of_a_carrier": {"charge_before": 1, "captures": "electron", "zero_phonon_line_eV": 2.65, "relaxation_energy_eV": 0.37, "mean_phonon_energy_meV": 28, "huang_rhys_factor": 13.3, "classical_barrier_to_nonradiative_capture_eV": 3.54, "emission_peak_if_radiative_eV": 2.29, "emission_width_at_300_K_eV": 0.34}}, "structure": {"cell": {"a": 5.908}, "sites": [["Ca", "4a", 0, 0, 0], ["Se", "4b", 0.5, 0.5, 0.5]], "relaxed_in": "r²SCAN+rVV10", "starting_structure": "a measured one from the Crystallography Open Database"}, "ground_state": {"method": "r²SCAN+rVV10", "program": "our DFT code", "energy_above_hull_meV_per_atom": 0, "magnetic_order": "none"}, "notes_on_the_results": {"notes": ["Aligned by the mean electrostatic potential, HSE06's valence-band top lies 0.29 eV below r²SCAN+rVV10's, and its conduction-band bottom 0.22 eV above r²SCAN+rVV10's, whose gap is 2.45 eV with the supercell's settings. Unless it is said below, a deep level stays put while those edges move, so its depth changes by that edge's shift.", "No negative state was found to be stable in the gap (though the crossing (0/−2) lies only 0.20 eV inside the conduction band).", "At a charge of 0, it has 2 Se at 2.38 to 2.89 Å and 2 Ca at 2.65 Å, and one Se atom has moved 1.0 Å away from it. At a charge of +1, with one unpaired electron and 58% of the atoms' spin on two Se, it has 1 Se at 2.33 Å and 2 Ca at 2.67 Å, and one Se atom has moved 0.9 Å away from it.", "At a charge of +2 it or the atoms near it can rearrange, but the best such structure that was found misses being stable by 0.15 eV where it comes nearest: it has 3 Se at 2.54 Å and 3 Ca at 2.66 to 3.08 Å, and one Ca atom has moved 0.9 Å away from it.", "At a charge of +1 the defect can capture an electron from the conduction-band bottom, which frees 2.65 eV. The atoms then move, by 1.8 amu^½ Å in mass-weighted distance, and give 0.37 eV to phonons, so the emission peaks at 2.29 eV. Of that relaxation, 0.18 eV is the correction for the cell's size, mostly for the ions' polarisation beyond it. The motion and its forces are only those within the cell. By the forces that set off that motion, the phonons' mean energy is 28 meV, and so the Huang–Rhys factor is 13. That makes the band 0.24 eV wide at half its height in the cold, and 0.34 eV at 300 K. The two states' parabolas cross 3.5 eV up, which is the classical barrier to capture without light. Any error in HSE06's gap passes into these energies. Stiff modes rule the phonons' mean energy, so the Huang–Rhys factor is a lower bound. In our tests in GaN, this method's emission peaks were 0.15 to 0.9 eV too low."], "on_the_method": {"known_error": "This sort of defect wasn't checked systematically, but donors' levels deeper than 0.1 eV were 0.4 eV from measured ones on average, and anion vacancies' 0.6 eV; formation energies were 0.5 eV off for Schottky and Frenkel pairs, nearly all in halides, and a like calculation of neutral oxygen vacancies was 0.8 eV off."}}, "run_times": {"this_property": ["Our DFT code, r²SCAN single point, 2 runs (2 atoms): 4 s (6×6×6 k-mesh) and 4 s (9×9×9 k-mesh) on 4 vCPUs (AMD EPYC).", "Our DFT code, r²SCAN single point with band energies, 2 runs (2 atoms, 6×6×6 k-mesh): 4 s (bands at 46 k-points) and 4 s (bands at 6 k-points) on 4 vCPUs (AMD EPYC).", "Our DFT code, HSE06 single point (2 atoms, 6×6×6 k-mesh): 4 s on 16 vCPUs (AMD EPYC).", "Our DFT code, r²SCAN single point with band energies (2 atoms, 7×7×7 k-mesh, bands at 4 k-points): 4 s on 4 vCPUs (AMD EPYC).", "Our DFT code, r²SCAN DFPT Γ-point phonons, permittivity and Born charges with their ground state (2 atoms, 6×6×6 k-mesh, further k-points of its own for the field's response): 11 s on 4 vCPUs (AMD EPYC).", "pydefect, finite-size charge corrections, 14 runs: 2 to 3 s each on 4 vCPUs, summing to 34 s.", "Its runs, timed or not, include those on the perfect crystal, and any on an element, but not those behind its hull of competing phases."]}}